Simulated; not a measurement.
{"formula": "La3FeGe2", "space_group": "Pnma", "property": "magnetic ground state among collinear orders", "method": {"name": "r²SCAN", "program": "dft", "known_error": "On metals of V to Ni other than oxides and halides in our tests, it told rightly whether a magnet has a net moment or is an antiferromagnet in 82 of 96, made strong magnets' net moments 14% too large on average, and gave moments to 13 of 22 that have no magnetic order. Its competing phases and elements may have used any of our builds. Put on one zero, their energies agreed within 0.13 meV per atom in nine of ten, but about one magnetic run in fifty ended in another state."}, "notes": ["The moments are spins alone, and a site's is that within a sphere whose radius is about 0.4 of its atom's shortest bond.", "A label such as La1 counts that element's sites, in the structure's order.", "Moments that are too large can reverse the polarisation's sign, as they do in iron.", "r²SCAN puts the magnetic metals Cr, Fe and Co too low in energy beside many of their compounds, so one that has been made can seem unstable, most of all where that element is among its competing phases.", "In our tests r²SCAN made most magnetic metals' net moments too large, a few by over half. A weak moment can be several times too large, and even a large one may not be real."], "caution": "Some of these results are doubtful; see the notes after them.", "values": {"magnetic_order": "ferromagnetic", "kind_of_order_is_decided_in_this_method": true, "net_moment_μB_per_formula_unit": 1.08, "magnetisation_T": 0.078, "site_moments_μB": {"La1": -0.17, "La2": -0.23, "La3": -0.2, "Fe": 2.69, "Ge2": 0.03}, "spin_polarisation_at_fermi_level_percent": -80, "list_of_orders": [{"order": "parallel spins", "energy_meV_per_magnetic_atom": 0}, {"order": "spins opposed in none of the Fe–Fe pairs at 4.40 Å, none at 4.99 Å and half at 6.71 Å", "energy_meV_per_magnetic_atom": 23}, {"order": "spins opposed in none of the Fe–Fe pairs at 4.40 Å, all at 4.99 Å and half at 6.71 Å", "energy_meV_per_magnetic_atom": 30}, {"order": "spins opposed in none of the Fe–Fe pairs at 4.40 Å, none at 4.99 Å and all at 6.71 Å", "energy_meV_per_magnetic_atom": 33}, {"order": "spins opposed in all of the Fe–Fe pairs at 4.40 Å, half at 4.99 Å and none at 6.71 Å", "energy_meV_per_magnetic_atom": 93}]}, "structure": {"cell": {"a": 12.211, "b": 4.366, "c": 12.142}, "sites": [["La", "4c", 0.0603, 0.25, 0.1215], ["La", "4c", 0.2089, 0.25, 0.7974], ["La", "4c", 0.3854, 0.25, 0.0556], ["Fe", "4c", 0.132, 0.25, 0.365], ["Ge", "4c", 0.3007, 0.25, 0.4869], ["Ge", "4c", 0.4643, 0.25, 0.8101]], "relaxed_in": "r²SCAN", "starting_structure": "a guess, made by putting other elements into a known structure and scaling its cell"}, "ground_state": {"method": "r²SCAN", "program": "dft", "energy_above_hull_meV_per_atom": 122}, "notes_on_the_results": {"notes": ["By their coarse meshes of k-points, the list's energies can be several meV off.", "The polarisation is averaged over about 0.1 eV, and is negative since it favours the minority spin.", "This is the lowest state found from 12 collinear starts. The list's distances and energies, per Fe, are from rougher runs with fewer k-points, on the structure to which parallel spins first relaxed. With the two compared states relaxed and with the full k-points, the best other state lies 14.5 meV per Fe higher. The list leaves out further states, from +33 up."]}}